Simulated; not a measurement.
{"formula": "ZnCrIrO6", "space_group": "P4_2nm", "property": "orbital make-up of the electronic states", "method": {"name": "r²SCAN, with Löwdin's projections of the states", "program": "our DFT code", "known_error": "In our tests on 61 crystals, our DFT code and VASP agreed within 0.05 eV on a centre and 1 point on a share nine times in ten, but another choice of orbitals often changes a share by 10 to 60% of itself, and typically moves a centre by 0.1 eV, or by 0.3 for an early metal's d and 0.7 for a metal's p."}, "notes": ["Our DFT code projects the states on free atoms' orbitals, made orthogonal by Löwdin's method, and our own script averages over energy, so counts and shares are approximate.", "A shell's centre is the mean energy of the middle 80% of its filled states, over all its element's atoms, and its marks are the means around their 10% and 90% points. Its count includes its share of the bonds, so a formally empty shell has one too.", "What a shell has below the lowest energy that is counted, as in the 2s bands of N, O and F, is left out, so its count can be short.", "In our tests against measurement (in arXiv:1505.05245 and arXiv:2007.11150), r²SCAN put the d states of Zn and Cd 1.6 to 3.2 eV too high.", "Energies are from the Fermi level, and states are counted down to −12 eV, or −17 for Zn 3d. A shell may have gaps between its marks, so its centre is a mean and needn't be a level. Weight in a distant band can pull a mark far out, and the centre too.", "Densities of states are of both spins, and are converged to about 5%, except beside narrow peaks and in dips. Those at the Fermi level are averaged over about 0.1 eV, so beside a steep edge they take in its tail.", "The rest of the states lies in shells that aren't named, such as most elements' outer s, or in no orbital, as between the atoms. Most metals' empty p shells aren't projected on, so their neighbours' counts and shares take in part of that weight.", "These states are calculated without spin–orbit coupling, which would split Ir 5d.", "The remaining notes are on the crystal's structure and ground state.", "Without a U, r²SCAN can turn an insulating oxide or halide with moments into a metal.", "The magnetic orders were compared without spin–orbit coupling, which is strong on Ir, and can change which is lowest.", "r²SCAN can give a metal moments that are too large, or that the real one lacks, and can choose the wrong order."], "values": {"filled_shells": {"Zn 3d": {"electrons_per_atom": 9.9, "centre_eV": -5.17, "lower_mark_eV": -6.6, "upper_mark_eV": -2.9}, "Cr 3d": {"electrons_per_atom": 4.0, "centre_eV": -3.17, "lower_mark_eV": -6.8, "upper_mark_eV": -0.4}, "Ir 5d": {"electrons_per_atom": 6.2, "centre_eV": -4.89, "lower_mark_eV": -7.6, "upper_mark_eV": -0.6}, "O 2p": {"electrons_per_atom": 4.9, "centre_eV": -3.97, "lower_mark_eV": -7.2, "upper_mark_eV": -1.2}}, "states_at_the_fermi_level_per_eV_per_atom": 0.12, "mean_states_per_eV_per_atom_in_ranges_from_the_fermi_level": {"−1.5 to 0 eV": 0.5, "−0.3 to 0 eV": 0.45, "0 to 0.3 eV": 0.31, "0 to 1.5 eV": 0.3}, "shares_at_the_fermi_level_percent": {"O 2p": 48, "Cr 3d": 25, "Ir 5d": 21, "Zn 3d": 3, "the rest": 3}, "states_at_the_fermi_level_per_eV_per_atom_of_its_element": {"Zn 3d": 0.031, "Cr 3d": 0.28, "Ir 5d": 0.24, "O 2p": 0.091}}, "structure": {"cell": {"a": 4.518, "c": 8.999}, "sites": [["Zn", "2a", 0, 0, 0], ["Cr", "2a", 0, 0, 0.3303], ["Ir", "2a", 0, 0, 0.6675], ["O", "4c", 0.1858, 0.1858, 0.4971], ["O", "4c", 0.2072, 0.2072, 0.822], ["O", "4c", 0.2025, 0.2025, 0.1739]], "relaxed_in": "r²SCAN", "starting_structure": "a calculated one from the Alexandria database"}, "ground_state": {"method": "r²SCAN", "program": "our DFT code", "energy_above_hull_meV_per_atom": 135, "magnetic_order": "antiferromagnetic"}, "notes_on_the_results": {"notes": ["Within 1.5 eV of the Fermi level the density of states, per eV and atom and averaged over about 0.1 eV, is highest (0.79) at +0.35 eV. It stays above half of that from +0.18 to +0.62 eV. Within 1.5 eV of the Fermi level it is lowest (0.000) at the upper end of that range.", "The remaining notes are on the crystal's structure and ground state.", "Spin–orbit coupling takes the ground state's density of states at the Fermi level from 0.12 to 0.20 per eV per atom."]}, "run_times": {"this_property": ["Our DFT code, r²SCAN single point with density of states (36 atoms, 6×6×6 k-mesh, 11×11×11 k-mesh for the density of states, spin-polarised): 2.9 min on 16 vCPUs (AMD EPYC)."]}}